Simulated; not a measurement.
{"material": "amorphous Fe₈₉Hf₁₁", "nominal_atomic_percent": {"Fe": 89.0, "Hf": 11.0}, "how_its_cells_were_made": "The learned potential PET-OMat-S 1.0 cooled 4 melts of about 100 atoms (starting temperature 1600 to 1900 K) at 13 to 44 K/ps, with its pressure corrected to DFT's, to 45% of their starting temperature, and then to 300 K in a few ps. VASP, in r²SCAN at one k-point, with collinear spin from a ferromagnetic start, then relaxed each glass's atoms and volume at 0 K. So fast a quench leaves more disorder than a real glass has, and the composition may really crystallise or unmix.", "cell": "Number 1 of 4. One cell's values scatter about the glass's.", "atoms_in_the_cell": {"Fe": 89, "Hf": 11}, "structure": {"method": "A learned potential's quench, relaxed in r²SCAN by VASP.", "cubic_cell_side_angstrom": 10.919, "positions_angstrom": {"Fe": [[8.46, 10.52, 10.2], [9.83, 6.25, 8.7], [5.5, 4.99, 2.01], [6.63, 9.7, 6.83], [3.09, 2.66, 10.65], [3.16, 8.58, 8.68], [2.1, 1.44, 4.15], [3.71, 9.92, 6.77], [2.28, 3.08, 8.19], [8.62, 9.61, 5.46], [7.5, 8.3, 3.75], [7.65, 5.06, 1.33], [1.19, 9.96, 7.61], [4.15, 0.38, 4.51], [8.13, 3.29, 4.67], [1.01, 7.43, 8.47], [2.02, 5.57, 5.27], [2.35, 7.85, 6.33], [5.95, 4.56, 4.73], [10.76, 4.04, 8.0], [3.0, 7.65, 3.89], [4.81, 8.71, 5.06], [5.17, 0.93, 6.87], [10.25, 9.52, 0.79], [7.41, 6.42, 8.6], [1.66, 2.23, 1.78], [6.7, 3.04, 6.66], [6.42, 5.04, 10.26], [6.03, 1.93, 4.68], [6.22, 9.43, 0.23], [7.45, 0.95, 1.04], [0.24, 4.15, 1.73], [3.72, 9.54, 0.16], [6.79, 7.27, 1.52], [7.77, 5.62, 3.66], [5.39, 9.22, 2.6], [0.09, 6.21, 6.62], [1.55, 6.04, 2.5], [0.74, 2.38, 10.02], [1.36, 9.17, 10.19], [4.27, 2.8, 3.09], [5.45, 0.8, 10.49], [1.53, 0.14, 0.64], [5.74, 0.69, 2.5], [9.33, 1.97, 9.07], [3.06, 4.34, 1.49], [5.18, 9.94, 8.87], [10.81, 8.74, 6.15], [8.43, 7.67, 10.7], [9.52, 2.57, 6.45], [1.32, 8.49, 1.87], [5.32, 3.0, 0.71], [6.4, 10.43, 4.56], [9.37, 10.61, 7.62], [5.26, 7.33, 9.85], [0.43, 1.46, 7.72], [3.7, 0.96, 1.34], [2.43, 1.01, 6.46], [5.79, 5.22, 7.36], [10.04, 8.81, 9.15], [0.04, 7.14, 10.82], [1.05, 3.09, 5.94], [10.87, 0.11, 9.65], [7.96, 3.94, 8.41], [7.42, 2.68, 10.45], [7.34, 8.85, 8.89], [10.14, 9.23, 3.62], [8.81, 7.87, 7.22], [5.56, 6.87, 3.63], [0.67, 7.4, 4.29], [7.77, 0.92, 6.17], [10.83, 0.44, 5.46], [6.8, 3.0, 2.63], [4.34, 6.3, 5.68], [8.39, 5.22, 6.38], [0.56, 0.06, 2.86], [3.75, 5.25, 3.61], [1.88, 3.77, 3.64], [1.83, 9.81, 4.83], [9.27, 7.18, 4.93], [3.04, 10.0, 2.68], [5.08, 7.8, 7.44], [9.04, 3.54, 2.37], [8.04, 9.56, 1.8], [6.82, 7.08, 5.83], [2.56, 7.12, 10.41], [4.07, 5.07, 10.37], [10.76, 2.31, 3.69], [7.09, 0.89, 8.54]], "Hf": [[2.85, 0.47, 9.14], [10.39, 4.83, 4.41], [9.65, 6.93, 2.17], [8.55, 0.78, 3.59], [3.08, 5.74, 7.92], [9.99, 1.51, 0.93], [5.08, 2.98, 8.83], [3.99, 7.15, 1.49], [3.83, 3.34, 5.78], [1.36, 4.87, 10.29], [9.39, 4.52, 10.55]]}}, "density": {"method": "The volume that VASP's r²SCAN gave after the learned potential's quench.", "known_error": "Against 31 measured amorphous metals it was 3% high on average, and its root-mean-square error in a change was 9%.", "g_per_cm3": 8.84}}